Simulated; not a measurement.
{"formula": "TcC4H6S4", "space_group": "C2/m", "property": "refractive index and optical absorption", "method": {"name": "r²SCAN+rVV10 by independent particles, moved to HSE06's gap, without excitons, local fields, phonons or spin–orbit coupling", "program": "dft", "known_error": "In our tests on three crystals of molecules or rare-gas atoms the refractive index was 6 to 9% too high, partly because their relaxed cells are denser than the measured ones."}, "notes": ["The onsets rest on HSE06's gap, which is too narrow in such crystals, and leave out excitons, which lower a real edge and so take back much of that error, or reverse it. In our two tests, that gap lay 0.3 and 0.4 eV above the measured edge of absorption.", "Coordinates of k are in the reciprocal axes of the conventional cell."], "caution": "The crystal's structure or ground state is in some doubt; see the notes after the results.", "structure": {"cell": {"a": 14.106, "b": 7.622, "c": 8.957, "beta": 126.62}, "sites": [["Tc", "4i", 0.1008, 0, 0.162], ["C", "4i", 0.3213, 0, 0.6089], ["C", "4i", 0.3791, 0, 0.5313], ["C", "8j", 0.123, 0.099, 0.8091], ["H", "4i", 0.3667, 0, 0.7583], ["H", "4i", 0.4749, 0, 0.6139], ["H", "8j", 0.0714, 0.1532, 0.6687], ["H", "8j", 0.2121, 0.1524, 0.8842], ["S", "4i", 0.1702, 0, 0.4691], ["S", "4i", 0.2996, 0, 0.2933], ["S", "8j", 0.0576, 0.1914, 0.9177]], "relaxed_in": "r²SCAN+rVV10", "starting_structure": "a measured one from the Crystallography Open Database"}, "values": {"refractive_index_at_long_wavelengths": 2.31, "electronic_permittivity": 5.34, "refractive_index_at_589_nm": 2.56, "refractive_index_at_589_nm_by_polarisation": {"along b": 2.01, "at 25° from a": 2.44, "at 61° from c": 3.12}, "birefringence_at_long_wavelengths": 0.703, "birefringence_at_589_nm": 1.112, "abbe_number": null, "onset_of_direct_absorption_at_1_per_μm_eV": 2.61, "onset_above_band_gap_eV": 0.28, "onset_of_direct_absorption_at_10_per_μm_eV": 2.67, "direct_absorption_at_589_nm_per_μm": 0, "efficiency_of_an_ideal_solar_cell_0.5_μm_thick_by_direct_absorption_percent": 9.5}, "ground_state": {"method": "r²SCAN+rVV10", "program": "dft", "energy_above_hull_meV_per_atom": 132, "magnetic_order": "none"}, "notes_on_the_results": {"notes": ["Every transition is moved up by 0.75 eV, which makes the least direct gap 2.50 eV, as in HSE06. The band gap in HSE06 is 2.34 eV, and without phonons nothing is absorbed between the two.", "The transition across r²SCAN+rVV10's least direct gap, at a point near k = (0.84, 0.09, −0.47), is forbidden or nearly so: its Kane energy 2|p|²/m is under 0.01 eV. The first transition at that point whose mean Kane energy is 1 eV or more lies 2.58 eV higher.", "Some polarisation reaches 1 per μm at 2.59 eV, and at 3.41 eV all of them do, a spread of 0.81 eV. The first polarisation lies at 60° from a and the last along b, 90° apart.", "Up to 10 eV, the mean ε₂, smoothed by 0.1 eV, has 7 peaks, of which the lowest in energy and the most prominent are 6.4 at 2.8 eV, 3.3 at 3.9 eV, 5.4 at 4.6 eV and 7.9 at 5.6 eV.", "The mean index rises by 0.5068 from 656 to 486 nm, for an Abbe number of 3.1, which doesn't count, since the crystal absorbs at or near those wavelengths.", "Sunlight (AM1.5G) offers 8.4 mA/cm² above the band gap of 2.34 eV, of which a film 500 nm thick on a mirror, with no reflection at its front, absorbs 5.1 by direct transitions. With only the radiative loss of a perfect absorber with that gap, a film's efficiency would be 9.5%.", "The remaining notes are on the crystal's structure and ground state.", "Its volume ends 8% smaller and its cell's b ends 8% shorter than in the measured structure from which it began. The calculation leaves out thermal and zero-point expansion.", "In our tests on crystals of molecules, so narrow a gap in r²SCAN+rVV10 was typically 25 to 40% narrower than HSE06's."]}, "run_times": {"this_property": ["HSE06 single point with band energies (30 atoms, 3×3×3 k-mesh, bands at 6 k-points): 32 s on 16 vCPUs (AMD EPYC).", "r²SCAN+rVV10 single point with independent-particle optics (30 atoms, 48 k-points, 156 bands, k·p interpolation between the k-points): 34 s on 16 vCPUs (AMD EPYC).", "r²SCAN+rVV10 single point with independent-particle optics (30 atoms, 48 k-points, 1 k-point for the optics, 52 empty bands): 19 s on 16 vCPUs (AMD EPYC).", "Together these used 23 vCPU-minutes."]}}